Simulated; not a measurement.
{"formula": "CuP2", "space_group": "P2_1/c", "property": "the band gap as a Kohn–Sham gap plus an explicit derivative discontinuity", "method": {"name": "the GLLB-SC potential, starting from the crystal as relaxed in r²SCAN", "program": "GPAW 26.7.0", "run_in": "GLLB-SC", "in_general": "Kuisma and colleagues' potential (2010) models exact exchange, and jumps when an electron is added. It runs self-consistently on the ground state's structure, in any antiferromagnetic order, without spin–orbit coupling. Against measured gaps (Tran and Blaha's list, 2017), at measured cells, ours err by 0.35 eV without bias for 29 common s–p semiconductors. They average 0.8 eV too high for 19 wide-gap insulators, and 0.9 too low for four copper(I) compounds. GPAW gives the levels and the discontinuity, and our own scripts find the band edges. Any check in JDFTx uses pseudopotentials from an atomic solver of our own, since it can't read GPAW's files."}, "structure": {"cell": {"a": 5.769, "b": 4.793, "c": 7.506, "beta": 112.53}, "sites": [["Cu", "4e", 0.1459, 0.0398, 0.42], ["P", "4e", 0.2448, 0.7202, 0.6996], ["P", "4e", 0.4072, 0.1164, 0.0807]], "relaxed_in": "r²SCAN", "starting_structure": "a measured one from the Crystallography Open Database"}, "values": {"band_gap_in_GLLB-SC_in_eV": 1.49, "excess_of_the_least_direct_gap_over_the_band_gap_in_GLLB-SC_in_eV": 0.03}, "notes_on_the_results": {"notes": ["Band gap in GLLB-SC, by GPAW, on the structure that r²SCAN gave: 1.49 eV, indirect, from a point near k = (0, 0, 0.2) to a point near k = (0.07, 0, 0.19). At their nearest, the two edges' k-points lie 0.09 Å⁻¹ apart. The least direct gap is 1.51 eV, at a point near k = (0.01, 0, 0.17). Here k is in the reciprocal axes of the conventional cell.", "The Kohn–Sham levels lie 1.06 eV apart, and the derivative discontinuity raises the empty ones by 0.43 eV.", "Band gap in r²SCAN itself, by our DFT code in the ground state: 1.00 eV, indirect, from a point near k = (0.02, 0, −0.23) to a point near k = (0.07, 0, 0.19)."]}, "run_times": {"this_calculation": ["GPAW, GLLB-SC ground state and band-edge search (12 atoms, 48 k-points): 5.9 min on 16 vCPUs (AMD EPYC)."]}}